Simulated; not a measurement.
{"capacitor": "A film of tetragonal (P4mm) PbTiO₃ (001), 17 cation planes thick, ending in TiO₂, at the polar bulk's lattice, between SrO-ended SrRuO₃(001) electrodes, with Al in place of all the outermost cations at the top face", "model": "It's a periodic stack at 0 K, which starts as one domain with abrupt, coherent interfaces, though the search may move their outermost anions. One slab of the electrode joins the film's top to the next image's bottom, which shorts the capacitor. The cell's area is 15.0 Å², each plane has 1 of the film's cations, and the electrodes are strained onto it. All but three planes at each face of the film move sideways as one, so in its middle the octahedra can't tilt, nor the film polarise in its plane. Each electrode is centred on the fourfold axis of a simple perovskite's cell, and the stack is held to whatever symmetry it has.", "method": "Plane-wave PAW DFT in VASP 6.6.1 at 520 eV, with 6 irreducible k-points, Gaussian smearing of 0.15 eV and no spin. For each face the learned potential PET-MAD proposed structures, from the registries that keep a simple perovskite's fourfold axis, at one orientation of the electrode. The whole stack's atoms and its third cell vector were then relaxed in r²SCAN+rVV10, with PET-MAD proposing the steps. Every other method is a single point on that structure. A barrier is the distance from the Fermi level to the film's band edge, extrapolated to its outermost cations along the straight line of the electrostatic potential at its middle's atoms, whose slope is the field. In a polar (001) fluorite that line is fitted with a tail from each face, which falls to 31% a plane, so its field is the one that the middle would have without the faces' distortions. r²SCAN+rVV10's edges are those of a crystal that repeats the film's middle, on a Γ-centred mesh and without spin–orbit coupling. Each other method's edges are those, moved by its difference from r²SCAN+rVV10 in the bulk. r²SCAN+rVV10, PBEsol, LDA and RPBE, whose gaps are too small, are each self-consistent in the whole stack, as is TASK, whose gap is wider. The values with HSE06's edges keep r²SCAN+rVV10's potential and Fermi level in the stack. HSE06's shift of the bulk's edges is calculated with the PAW file Pb_d, and everything else with Pb_d_GW. The polarisation is the Berry phase of the crystal that repeats the middle, and the displacement field adds the electrons' response to the film's field, by PBEsol's optical permittivity. A layer's offset is null where it lacks a fifth or more of the bulk's anions. A contact is a pair within 1.2 times the sum of its covalent radii, and isn't a bond where anions lie between two metals.", "known_errors": "These ideal interfaces miss our marks against measured ones, which are rough, oxidised and full of defects. Our 52 barriers with HSE06's edges are a mean of 0.6 eV (28%) off, counting three that we couldn't calculate as wholly wrong, and their changes between electrodes 0.47 eV (94%), with 71% of signs right. In GaN the Fermi level always came out too near the valence band, by up to 1.2 eV. In our own tests, HSE06 in the whole stack differed from its edges alone by a mean of 0.15 eV, and by up to 0.7 (25%). An electrode twice as thick moved two stacks' barriers by up to 0.07 eV (3%), and Quantum ESPRESSO matched VASP's PBEsol barriers to a mean of 0.01 eV (under 1%). The barriers' changes on switching also miss our mark. Eight are a mean of 0.7 eV (130%) from measured ones, which is worse than guessing no change. SrRuO₃'s screening length on BaTiO₃ is 2.1 and 3.4 times two measured ones. An electrode twice as thick moved two stacks' changes by 0.05 eV (14 and 10%). These energies have no measured values to be checked against. Faces of nearly the same energy can have very different barriers, and the search can miss a lower one. Between HfO₂, Hf₀.₅Zr₀.₅O₂ and ZrO₂ on one electrode, beyond the usual shift between those films, 30% of the barriers differed by over 0.25 eV (14% of their mean), and the worst by 2.5 eV, which can reverse the change on switching. So such a difference may come from the face that was found, and not from the film or electrode.", "numerical_checks": {"polarised_upwards": "The relaxation took 9 DFT points, and left a largest force of 0.033 eV/Å. A single point with spin ended with moments of up to 1.71 µB, on Ru, and an energy 0.890 eV a cell lower. A finer k-mesh moves PBEsol's barriers by up to 0.014 eV (0.8% of its gap), and the voltage across the film from -0.929 to -0.908 V (by 2%). Spin moves r²SCAN+rVV10's barriers by up to 0.098 eV (4.8% of its gap), and the voltage across the film from -0.988 to -0.992 V (by 0%).", "polarised_downwards": "The relaxation took 18 DFT points, and left a largest force of 0.014 eV/Å. A single point with spin ended with moments of up to 1.71 µB, on Ru, and an energy 0.891 eV a cell lower. A finer k-mesh moves PBEsol's barriers by up to 0.015 eV (0.9% of its gap), and the voltage across the film from -0.897 to -0.874 V (by 3%). Spin moves r²SCAN+rVV10's barriers by up to 0.103 eV (5.0% of its gap), and the voltage across the film from -0.946 to -0.959 V (by 1%)."}, "doubts": ["In the capacitor that it's compared with, spin moves r²SCAN+rVV10's barriers by up to 0.232 eV (11.3% of its gap), and the voltage across the film from -1.476 to -1.294 V (by 12%).", "Some of these results are doubtful; see the notes after them."], "the_film's_bulk": {"lattice": "stress-free", "atoms_in_its_cell": 5, "that_cell's_r²SCAN+rVV10_edges_A": [3.879, 3.879, 4.179], "angles_deg": [90.0, 90.0, 90.0], "gaps_eV": {"r²SCAN+rVV10": 2.04, "PBEsol": 1.7, "LDA": 1.64, "RPBE": 1.78, "TASK": 2.55, "HSE06": 2.94}, "the_polar_phase's_r²SCAN+rVV10_polarisation_across_the_film_uC_per_cm2": 91.8, "its_PBEsol_optical_permittivity": 6.77}, "the_electrodes": {"crystal": "cubic perovskite SrRuO₃", "face": "SrO-ended SrRuO₃(001)", "r²SCAN+rVV10_bulk_a_b_c_A": [3.919, 3.919, 3.919], "principal_strains_to_fit_the_film_percent": [-1.0, -1.0], "atomic_planes": 7, "atoms_in_its_first_plane": {"Sr": 1, "O": 1}}, "what_the_change_does": {"about": "These are against the same capacitor with no change. The changed face was searched afresh, so they include any change in its reconstruction or registry, which can outweigh a small change's own effect.", "without_the_change": "It stays polar, with 50% of the bulk's polarisation across its middle.", "polarised_upwards": {"outcome": "It stays polar, with 85% of the bulk's polarisation across its middle.", "shift_of_the_top's_electron_barrier_eV": {"the_methods_agree_in_sign": "yes"}}, "polarised_downwards": {"outcome": "Its polarisation reversed.", "shift_of_the_top's_electron_barrier_eV": {"the_methods_agree_in_sign": "yes"}}}, "polarised_upwards": {"outcome": "It stays polar, with 85% of the bulk's polarisation across its middle.", "between_the_outermost_cation_planes_A": 32.57, "r²SCAN+rVV10_in_the_middle": {"upward_polarisation_of_its_structure_at_no_field_uC_per_cm2": 78.1, "upward_displacement_field_uC_per_cm2": 76.3, "strain_across_the_film_percent": -1.6}, "r²SCAN+rVV10_cation_planes_from_the_bottom": {"height_A": [0.0, 2.15, 4.1, 6.27, 8.21, 10.38, 12.32, 14.49, 16.43, 18.6, 20.54, 22.71, 24.66, 26.82, 28.77, 30.9, 32.57], "cations'_offset_above_their_layer's_anions_A": [0.31, 0.36, 0.29, 0.37, 0.29, 0.37, 0.29, 0.37, 0.29, 0.37, 0.29, 0.37, 0.29, 0.37, 0.29, 0.33, 0.04], "that_offset_in_the_bulk_A": [0.34, 0.47, 0.34, 0.47, 0.34, 0.47, 0.34, 0.47, 0.34, 0.47, 0.34, 0.47, 0.34, 0.47, 0.34, 0.47, 0.34], "states_at_the_Fermi_level_per_eV_and_cation": [0.012, 0.0044, 0.00047, 0.00038, 3.1e-05, 4.5e-05, 3.2e-06, 6.7e-06, 6e-07, 1.2e-06, 9.9e-07, 2.4e-06, 1.7e-05, 7.9e-05, 0.00077, 0.0029, 0.00055], "cations'_mean_Bader_charge_e": [2.29, 1.43, 2.3, 1.43, 2.3, 1.43, 2.3, 1.43, 2.3, 1.43, 2.3, 1.43, 2.3, 1.43, 2.31, 1.39, 2.52]}, "r²SCAN+rVV10_interfaces": {"bottom": {"outermost_cations_to_the_electrode's_first_plane_A": 2.13, "that_plane's_buckling_A": 0.34, "outermost_non-metals'_heights_beyond_those_cations_A": {"O": [0.31, 0.31]}, "contacts_from_the_film_to_the_electrode": [{"pair": "Ti–O", "per_nm2": 6.6, "shortest_and_mean_A": [2.3, 2.3]}, {"pair": "O–Sr", "per_nm2": 26.6, "shortest_and_mean_A": [2.55, 2.55]}, {"pair": "Ti–Sr", "per_nm2": 26.6, "shortest_and_mean_A": [3.37, 3.37]}], "Bader_charge_of_the_electrode's_nearer_half_e_per_nm2": 3.41, "outermost_non-metals'_mean_Bader_charges_e": {"O": -1.29}, "search": "Of 2 structures relaxed on PET-MAD, no other was distinct and low enough to try in DFT."}, "top": {"outermost_cations_to_the_electrode's_first_plane_A": 1.85, "that_plane's_buckling_A": 0.06, "outermost_non-metals'_heights_beyond_those_cations_A": {"O": [-0.04, -0.04]}, "contacts_from_the_film_to_the_electrode": [{"pair": "Al–O", "per_nm2": 6.6, "shortest_and_mean_A": [1.88, 1.88]}, {"pair": "O–Sr", "per_nm2": 26.6, "shortest_and_mean_A": [2.69, 2.69]}, {"pair": "Al–Sr", "per_nm2": 26.6, "shortest_and_mean_A": [3.29, 3.29]}, {"pair": "Pb–Sr", "per_nm2": 6.6, "shortest_and_mean_A": [3.48, 3.48]}], "Bader_charge_of_the_electrode's_nearer_half_e_per_nm2": 1.24, "outermost_non-metals'_mean_Bader_charges_e": {"O": -1.53}, "search": "Of 2 structures relaxed on PET-MAD, no other was distinct and low enough to try in DFT."}}, "r²SCAN+rVV10_structure": {"formula": "Ti8O36Pb8Al1Sr4Ru3", "cell_A": [[3.879, 0.0, 0.0], [0.0, 3.879, 0.0], [0.0, 0.0, 48.658]], "atoms_x_y_z_A": "O 1.94 1.94 -6.25; Sr 0.00 0.00 -6.18; O 0.00 1.94 -4.28; O 1.94 0.00 -4.28; Ru 1.94 1.94 -4.18; O 1.94 1.94 -2.30; Sr 0.00 0.00 -1.96; O 1.94 0.00 -0.31; O 0.00 1.94 -0.31; Ti 1.94 1.94 0.00; O 1.94 1.94 1.79; Pb 0.00 0.00 2.15; O 1.94 0.00 3.81; O 0.00 1.94 3.81; Ti 1.94 1.94 4.10; O 1.94 1.94 5.90; Pb 0.00 0.00 6.27; O 1.94 0.00 7.92; O 0.00 1.94 7.92; Ti 1.94 1.94 8.21; O 1.94 1.94 10.01; Pb 0.00 0.00 10.38; O 1.94 0.00 12.04; O 0.00 1.94 12.04; Ti 1.94 1.94 12.32; O 1.94 1.94 14.12; Pb 0.00 0.00 14.49; O 1.94 0.00 16.15; O 0.00 1.94 16.15; Ti 1.94 1.94 16.43; O 1.94 1.94 18.23; Pb 0.00 0.00 18.60; O 1.94 0.00 20.26; O 0.00 1.94 20.26; Ti 1.94 1.94 20.54; O 1.94 1.94 22.34; Pb 0.00 0.00 22.71; O 1.94 0.00 24.37; O 0.00 1.94 24.37; Ti 1.94 1.94 24.66; O 1.94 1.94 26.46; Pb 0.00 0.00 26.82; O 1.94 0.00 28.47; O 0.00 1.94 28.47; Ti 1.94 1.94 28.77; O 1.94 1.94 30.57; Pb 0.00 0.00 30.90; O 1.94 0.00 32.52; O 0.00 1.94 32.52; Al 1.94 1.94 32.57; Sr 0.00 0.00 34.39; O 1.94 1.94 34.44; Ru 1.94 1.94 36.41; O 0.00 1.94 36.46; O 1.94 0.00 36.46; Sr 0.00 0.00 38.43; O 1.94 1.94 38.44; O 0.00 1.94 40.42; O 1.94 0.00 40.42; Ru 1.94 1.94 40.44"}}, "polarised_downwards": {"outcome": "Its polarisation reversed.", "between_the_outermost_cation_planes_A": 32.54, "r²SCAN+rVV10_in_the_middle": {"upward_polarisation_of_its_structure_at_no_field_uC_per_cm2": 77.9, "upward_displacement_field_uC_per_cm2": 76.1, "strain_across_the_film_percent": -1.7}, "r²SCAN+rVV10_cation_planes_from_the_bottom": {"height_A": [0.0, 2.16, 4.1, 6.27, 8.21, 10.38, 12.32, 14.49, 16.43, 18.6, 20.54, 22.7, 24.64, 26.81, 28.74, 30.88, 32.54], "cations'_offset_above_their_layer's_anions_A": [0.31, 0.36, 0.29, 0.37, 0.29, 0.37, 0.28, 0.37, 0.28, 0.37, 0.29, 0.37, 0.29, 0.37, 0.29, 0.33, 0.04], "that_offset_in_the_bulk_A": [-0.34, -0.47, -0.34, -0.47, -0.34, -0.47, -0.34, -0.47, -0.34, -0.47, -0.34, -0.47, -0.34, -0.47, -0.34, -0.47, -0.34], "states_at_the_Fermi_level_per_eV_and_cation": [0.013, 0.0043, 0.00046, 0.00033, 2.9e-05, 3.4e-05, 2.6e-06, 5.3e-06, 5.1e-07, 1.1e-06, 1e-06, 2.5e-06, 1.7e-05, 8.1e-05, 0.00078, 0.003, 0.00056], "cations'_mean_Bader_charge_e": [2.29, 1.43, 2.3, 1.43, 2.3, 1.43, 2.3, 1.43, 2.3, 1.43, 2.3, 1.43, 2.3, 1.43, 2.31, 1.39, 2.52]}, "r²SCAN+rVV10_interfaces": {"bottom": {"outermost_cations_to_the_electrode's_first_plane_A": 2.13, "that_plane's_buckling_A": 0.33, "outermost_non-metals'_heights_beyond_those_cations_A": {"O": [0.31, 0.31]}, "contacts_from_the_film_to_the_electrode": [{"pair": "Ti–O", "per_nm2": 6.6, "shortest_and_mean_A": [2.29, 2.29]}, {"pair": "O–Sr", "per_nm2": 26.6, "shortest_and_mean_A": [2.55, 2.55]}, {"pair": "Ti–Sr", "per_nm2": 26.6, "shortest_and_mean_A": [3.37, 3.37]}], "the_film_is_reconstructed_here": "Its atoms under the outermost cations lie up to 0.5 Å from the bulk's sites.", "Bader_charge_of_the_electrode's_nearer_half_e_per_nm2": 3.42, "outermost_non-metals'_mean_Bader_charges_e": {"O": -1.29}, "search": "Of 2 structures relaxed on PET-MAD, no other was distinct and low enough to try in DFT."}, "top": {"outermost_cations_to_the_electrode's_first_plane_A": 1.85, "that_plane's_buckling_A": 0.06, "outermost_non-metals'_heights_beyond_those_cations_A": {"O": [-0.04, -0.04]}, "contacts_from_the_film_to_the_electrode": [{"pair": "Al–O", "per_nm2": 6.6, "shortest_and_mean_A": [1.88, 1.88]}, {"pair": "O–Sr", "per_nm2": 26.6, "shortest_and_mean_A": [2.69, 2.69]}, {"pair": "Al–Sr", "per_nm2": 26.6, "shortest_and_mean_A": [3.29, 3.29]}, {"pair": "Pb–Sr", "per_nm2": 6.6, "shortest_and_mean_A": [3.48, 3.48]}], "the_film_is_reconstructed_here": "Its atoms under the outermost cations lie up to 0.6 Å from the bulk's sites.", "Bader_charge_of_the_electrode's_nearer_half_e_per_nm2": 1.24, "outermost_non-metals'_mean_Bader_charges_e": {"O": -1.53}, "search": "Of 2 structures relaxed on PET-MAD, no other was distinct and low enough to try in DFT."}}, "r²SCAN+rVV10_structure": {"formula": "Al1O36Pb8Ti8Sr4Ru3", "cell_A": [[3.879, 0.0, 0.0], [0.0, 3.879, 0.0], [0.0, 0.0, 48.622]], "atoms_x_y_z_A": "O 0.00 1.94 -8.23; O 1.94 0.00 -8.23; Ru 1.94 1.94 -8.21; O 1.94 1.94 -6.25; Sr 0.00 0.00 -6.17; O 0.00 1.94 -4.28; O 1.94 0.00 -4.28; Ru 1.94 1.94 -4.18; O 1.94 1.94 -2.29; Sr 0.00 0.00 -1.96; O 1.94 0.00 -0.31; O 0.00 1.94 -0.31; Ti 1.94 1.94 0.00; O 1.94 1.94 1.79; Pb 0.00 0.00 2.16; O 1.94 0.00 3.81; O 0.00 1.94 3.81; Ti 1.94 1.94 4.10; O 1.94 1.94 5.90; Pb 0.00 0.00 6.27; O 1.94 0.00 7.93; O 0.00 1.94 7.93; Ti 1.94 1.94 8.21; O 1.94 1.94 10.01; Pb 0.00 0.00 10.38; O 1.94 0.00 12.03; O 0.00 1.94 12.03; Ti 1.94 1.94 12.32; O 1.94 1.94 14.11; Pb 0.00 0.00 14.49; O 1.94 0.00 16.14; O 0.00 1.94 16.14; Ti 1.94 1.94 16.43; O 1.94 1.94 18.22; Pb 0.00 0.00 18.60; O 1.94 0.00 20.25; O 0.00 1.94 20.25; Ti 1.94 1.94 20.54; O 1.94 1.94 22.33; Pb 0.00 0.00 22.70; O 1.94 0.00 24.36; O 0.00 1.94 24.36; Ti 1.94 1.94 24.64; O 1.94 1.94 26.44; Pb 0.00 0.00 26.81; O 1.94 0.00 28.45; O 0.00 1.94 28.45; Ti 1.94 1.94 28.74; O 1.94 1.94 30.55; Pb 0.00 0.00 30.88; O 1.94 0.00 32.50; O 0.00 1.94 32.50; Al 1.94 1.94 32.54; Sr 0.00 0.00 34.36; O 1.94 1.94 34.42; Ru 1.94 1.94 36.38; O 0.00 1.94 36.43; O 1.94 0.00 36.43; Sr 0.00 0.00 38.39; O 1.94 1.94 38.41"}}, "notes_on_the_results": {"doubts": ["With the film polarised upwards, in r²SCAN+rVV10 a band edge at a face is past the Fermi level, so carriers have spilled into the film. ", "With the film polarised downwards, it didn't keep its starting state throughout. Its polarisation reversed.", "With the film polarised downwards, spin moves r²SCAN+rVV10's barriers by up to 0.103 eV (5.0% of its gap), and the voltage across the film from -0.946 to -0.959 V (by 1%).", "With the film polarised downwards, in r²SCAN+rVV10 a band edge at a face is past the Fermi level, so carriers have spilled into the film. ", "In the capacitor that it's compared with, in r²SCAN+rVV10 a band edge at a face is within 0.3 eV of the Fermi level or past it, so carriers may spill into the film and screen it more than they would with the true gap."]}, "run_times": ["r²SCAN+rVV10 relaxation of the film's bulk crystal in VASP (5 atoms): 538 s on 32 vCPUs (AMD EPYC).", "r²SCAN+rVV10, PBEsol, LDA, RPBE, TASK band edges of the film's bulk crystal in VASP (5 atoms): 48 s on 32 vCPUs (AMD EPYC).", "r²SCAN+rVV10, HSE06 band edges of the film's bulk crystal in VASP (5 atoms): 689 s on 32 vCPUs (AMD EPYC).", "r²SCAN+rVV10 Berry phases and PBEsol optical permittivity of the film's bulk crystal in VASP (5 atoms): 880 s on 32 vCPUs (AMD EPYC).", "r²SCAN+rVV10 relaxation of an electrode's bulk crystal in VASP (5 atoms): 482 s on 16 vCPUs (AMD EPYC).", "search for an interface's structure with the learned potential PET-MAD, 4 runs (35 atoms): 27 to 52 s each on 8 vCPUs (AMD EPYC, Intel Xeon).", "first relaxation of a capacitor with the learned potential PET-MAD, 3 runs (60 atoms): 21 to 23 s each on 8 vCPUs (AMD EPYC, Intel Xeon).", "r²SCAN+rVV10 relaxation of a capacitor in VASP, with steps from PET-MAD, 4 runs (60 atoms): 754 to 3,214 s each on 32 vCPUs (AMD EPYC).", "r²SCAN+rVV10 single point of a capacitor in VASP, with Bader charges by critic2, 3 runs (60 atoms): 310 to 436 s each on 32 vCPUs (AMD EPYC).", "PBEsol, LDA, RPBE single points of a capacitor in VASP, 3 runs (60 atoms): 404 to 468 s each on 32 vCPUs (AMD EPYC, Intel Xeon).", "PBEsol single point of a capacitor in VASP, 3 runs (60 atoms): 407 to 589 s each on 32 vCPUs (AMD EPYC).", "r²SCAN+rVV10 single point of a capacitor with spin in VASP, 3 runs (60 atoms): 944 to 1,448 s each on 32 vCPUs (AMD EPYC, Intel Xeon).", "TASK single point of a capacitor in VASP, 3 runs (60 atoms): 269 to 456 s each on 32 vCPUs (AMD EPYC).", "r²SCAN+rVV10 band edges and Berry phase of a crystal that repeats the film's middle in VASP, 3 runs (5 atoms): 98 to 120 s each on 32 vCPUs (AMD EPYC)."]}